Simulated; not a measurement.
{"formula": "K3Ce2PrS6", "space_group": "C2/m", "property": "effective masses", "method": {"name": "r²SCAN+rVV10 without spin–orbit coupling or phonons, as the bare bands' conductivity masses, averaged over each edge's carriers at 300 K", "program": "Our DFT code and BoltzTraP2 26.3.1", "known_error": "We have no test on magnets or on bands as narrow as its holes', whose masses depend strongly on the functional, and whose real carriers often hop as small polarons."}, "notes": ["A carrier's mass is the harmonic mean over directions.", "The distance to the next band is the least at one k-point, among the states within 0.1 eV of the edge.", "A density-of-states mass is that of one band with both spins which would hold as many carriers.", "Real 4f levels, which are left out, can lie within the gap, and then take the place of a band edge.", "The moments are held in their order, which a real crystal may have lost at 300 K. Another order, even of nearly the same energy, can halve or double a heavy mass.", "Values are capped at 50 mₑ. A heavier mass is only rough, and the interpolation's noise can make it far too light.", "Coordinates of k are in the reciprocal axes of the conventional cell.", "The remaining notes are on the crystal's structure and ground state.", "Pr is calculated as trivalent, with its 4f electrons held in the core, so their moment and levels are left out. Its PAW file is pslibrary's, regenerated with an added f projector that was set by agreement with VASP.", "r²SCAN leaves the 4f electron of trivalent Ce at the Fermi level, which can make an insulator a metal. A partly filled 4f shell has several states in r²SCAN, and a calculation can end in one that is up to 0.1 eV per atom above the lowest.", "Beside the open 4f shell of trivalent Ce, Eu or Yb, the gap in r²SCAN+rVV10 usually opens at the 4f levels, and was 4 to 8 times too narrow in our tests on five oxides.", "r²SCAN+rVV10 can choose the wrong magnetic order, or give one to a crystal that really has none."], "caution": "Some of these results are doubtful; see the notes after them.", "values": {"electron_mass_mₑ": 1.0, "electron_masses_by_direction_mₑ": {"normal to the ab plane": 0.9, "along a": 1.1, "along b": 1.1}, "electron_density_of_states_mass_mₑ": 1.3, "effective_density_of_conduction_states_at_300_K_per_cm3": 3.6e+19, "conduction_bottom_at": "zone-boundary point k = (0.5, 0.5, −0.5)", "distance_to_the_next_conduction_band_of_its_spin_eV": 0.09, "distance_to_the_conduction_bottom_of_the_other_spin_eV": 0.1, "hole_mass_mₑ": "over 50", "hole_masses_by_direction_mₑ": {"along b": 37, "along a": 37, "normal to the ab plane": "over 50"}, "hole_density_of_states_mass_mₑ": 14, "effective_density_of_valence_states_at_300_K_per_cm3": 1.3e+21, "valence_top_at": "zone-boundary point k = (0, 0, 0.5)", "distance_to_the_next_valence_band_of_its_spin_eV": 0.0, "distance_to_the_valence_top_of_the_other_spin_eV": 2.04}, "structure": {"cell": {"a": 7.3, "b": 12.643, "c": 7.663, "beta": 108.51}, "sites": [["K", "2a", 0, 0, 0], ["K", "4g", 0, 0.3334, 0], ["Ce", "4h", 0, 0.1667, 0.5], ["Pr", "2d", 0, 0.5, 0.5], ["S", "4i", 0.2362, 0, 0.711], ["S", "8j", 0.2374, 0.3329, 0.711]], "relaxed_in": "r²SCAN+rVV10", "starting_structure": "a calculated one from the Alexandria database"}, "ground_state": {"method": "r²SCAN+rVV10", "program": "our DFT code", "energy_above_hull_meV_per_atom": 0, "magnetic_order_without_the_4f_moments_of_Pr": "ferromagnetic", "kind_of_order_is_decided_in_this_method": false}, "notes_on_the_results": {"notes": ["Holes, whose edge lies at the zone-boundary point k = (0, 0, 0.5): 36.9 mₑ along b, 36.9 along a and 1300 normal to the ab plane, with a harmonic mean of 55. Their density-of-states mass, that of one band with both spins which would hold as many carriers as all their valleys do, is 14.1 mₑ. At the edge's own wavevector, the next band of its spin lies 0.10 eV lower. Among the states within 0.1 eV of the edge, that vertical distance falls to zero. The other spin's edge lies about 2.04 eV lower.", "HSE06 puts the conduction bottom at zone-boundary point k = (0, 1, 0), so the electrons' masses may differ from these.", "The gap of these bands, 0.73 eV, is well under HSE06's, 2.90, so their edges may be other states than the real ones, or have other shapes.", "The conduction band may be cerium's 4f, which r²SCAN misplaces.", "The remaining notes are on the crystal's structure and ground state.", "The magnetic order is undecided, since the lowest states are too close to rank with confidence.", "The gap depends on the order: in r²SCAN+rVV10 and on the same k-points, another state, with opposed spins and no net moment, has a gap that is 0.10 eV wider."]}, "run_times": {"this_property": ["Our DFT code, r²SCAN+rVV10 single point with band energies, 6 runs (12 atoms, 5×5×5 k-mesh, spin-polarised): from 21 s (bands at 1 k-point) to 49 s (bands at 272 k-points) on 16 vCPUs (AMD EPYC), summing to 3.9 min.", "BoltzTraP2, band interpolation and Boltzmann transport (12 atoms, 13 bands, 554 irreducible k-points): 10 s on 4 vCPUs (AMD EPYC).", "Together these used 64 vCPU-minutes."]}}